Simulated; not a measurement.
{"formula": "CdZnSe2", "space_group": "I-42d", "property": "point defect", "of": {"defect": "Se on Cd's site"}, "method": {"name": "HSE06 supercell at one k-point, with the atoms held where r²SCAN+rVV10 left them after a search in PBEsol, and corrected for its size", "program": "VASP 6.6.1, with our DFT code for the band gap and the permittivities, and pydefect 0.10.1 for the correction", "known_error": "This sort of defect wasn't checked systematically, but donors' levels deeper than 0.1 eV were 0.3 eV from measured ones on average, and anion vacancies' 0.5 eV."}, "notes": ["Charges from +4 to −2 were calculated, in a supercell of 48 atoms whose images lie 11.0 Å apart. There, at one mean-value k-point, away from Γ, VASP relaxed 24 defect structures with PBEsol, and then, with r²SCAN+rVV10, the best at each charge that the defect held. A relaxation stops, often at its first step in the second functional, once it is predicted to gain under 4 meV more in the first or 8 meV in the second, and that gain is counted. One that runs out of steps may have up to 50 meV left. The size correction (after Kumagai and Oba) uses a static permittivity of 9.7.", "Only the nearest neighbours are listed, so longer bonds may be left out.", "The remaining notes are on the crystal's structure and ground state.", "The gap in r²SCAN+rVV10 is typically 20 to 30% too narrow, by our tests."], "caution": "Some of these results are doubtful; see the notes after them.", "values": {"host_band_gap_eV": 1.9, "stable_charges": [2, 1, 0, -2], "further_charges_may_be_stable": true, "transition_levels": [{"charges": "+2/+1", "above_valence_band_eV": 0.09, "below_conduction_band_eV": 1.81}, {"charges": "+1/0", "above_valence_band_eV": 0.45, "below_conduction_band_eV": 1.45}, {"charges": "0/-2", "above_valence_band_eV": 1.8, "below_conduction_band_eV": 0.1}]}, "structure": {"cell": {"a": 5.895, "c": 11.604}, "sites": [["Cd", "4a", 0, 0, 0], ["Zn", "4b", 0, 0, 0.5], ["Se", "8d", 0.278, 0.25, 0.125]], "relaxed_in": "r²SCAN+rVV10", "starting_structure": "a calculated one from the Alexandria database"}, "ground_state": {"method": "r²SCAN+rVV10", "program": "our DFT code", "energy_above_hull_meV_per_atom": 4, "magnetic_order": "none"}, "notes_on_the_results": {"notes": ["VASP then ran HSE06 on five of the defect's structures and on the perfect cell, with the atoms held. Those are the states that were stable in r²SCAN or might become so, and the hybrid hasn't tested any other charge. The valence-band top is the perfect cell's highest level, moved by r²SCAN's step from its k-point to the true top, and the gap of 1.9 eV is HSE06's by our DFT code.", "As the Fermi level rises through the gap, the defect's charge goes from +2 to +1, then 0, then −2. (+2/+1) lies 0.09 eV above the valence-band top and 1.81 eV below the conduction-band bottom. (+1/0) lies 0.45 eV above the valence-band top and 1.45 eV below the conduction-band bottom. (0/−2) lies 1.80 eV above the valence-band top and 0.10 eV below the conduction-band bottom. It takes more than one electron at once, but there the charge −1 lies 0.00 eV higher, so near that a negative U isn't shown.", "Counting from the valence-band top, the study from r²SCAN+rVV10's energies, in the same gap, has (+2/+1) at 0.06 eV; (+1/0) at 0.48 eV; (0/−1) at 1.65 eV; (−1/−2) at 1.72 eV.", "At a charge of +2, it has 4 Se at 2.58 to 2.65 Å, where Cd had 4 Se at 2.64 Å. At a charge of +1, with one unpaired electron and 83% of the atoms' spin on two Se, it has 3 Se at 2.51 to 2.64 Å, where Cd had 4 Se at 2.64 Å (of which 1 Se is now 3.08 Å away), and lies 0.5 Å off the site. At a charge of 0, it has 3 Se at 2.51 to 2.63 Å, where Cd had 4 Se at 2.64 Å (of which 1 Se is now 3.40 Å away), and lies 0.9 Å off the site. At a charge of −2, it has 2 Se at 2.49 to 2.89 Å, 1 Zn at 2.51 Å and 1 Cd at 2.77 Å, where Cd had 4 Se at 2.64 Å (of which 2 Se are now 3.45 to 3.53 Å away), and lies 1.6 Å off the site, and one Se atom has moved 1.1 Å away from the defect's site.", "That near the valence-band top, and at so high a charge, (+2/+1) may not lie in the gap at all, given the error of the correction for the cell's size. That near the conduction-band bottom, and at so high a charge, (0/−2) may not lie in the gap at all, given the error of the correction for the cell's size."]}, "run_times": {"this_property": ["Our DFT code, r²SCAN single point, 2 runs (8 atoms): 6 s (75 k-points) and 8 s (200 k-points) on 4 vCPUs (AMD EPYC).", "Our DFT code, r²SCAN single point with band energies, 3 runs (8 atoms): from 6 s (75 k-points, bands at 3 k-points) to 10 s (5×5×5 k-mesh, bands at 4 k-points) on 4 vCPUs (AMD EPYC), summing to 26 s.", "Our DFT code, HSE06 single point (8 atoms, 75 k-points): 26 s on 16 vCPUs (AMD EPYC).", "Our DFT code, r²SCAN DFPT Γ-point phonons, permittivity and Born charges with their ground state (8 atoms, 147 k-points, further k-points of its own for the field's response): 54 s on 16 vCPUs (AMD EPYC).", "pydefect, finite-size charge corrections, 27 runs: 2 to 3 s each on 4 vCPUs (AMD EPYC), summing to 58 s.", "Its runs, timed or not, include those on the perfect crystal, and the semilocal search for the defect's structures."]}}